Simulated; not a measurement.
{"formula": "KCdIrCl6", "space_group": "P312", "property": "orbital make-up of the electronic states", "method": {"name": "r²SCAN+rVV10, with Löwdin's projections of the states", "program": "our DFT code", "known_error": "In our tests on 61 crystals, our DFT code and VASP agreed within 0.05 eV on a centre and 1 point on a share nine times in ten, but another choice of orbitals often changes a share by 10 to 60% of itself, and typically moves a centre by 0.1 eV, or by 0.3 for an early metal's d and 0.7 for a metal's p."}, "notes": ["Our DFT code projects the states on free atoms' orbitals, made orthogonal by Löwdin's method, and our own script averages over energy, so counts and shares are approximate.", "A shell's centre is the mean energy of the middle 80% of its filled states, over all its element's atoms, and its marks are the means around their 10% and 90% points. Its count includes its share of the bonds, so a formally empty shell has one too.", "In our tests against measurement (in arXiv:1505.05245 and arXiv:2007.11150), r²SCAN put the d states of Zn and Cd 1.6 to 3.2 eV too high.", "Energies are from the valence-band top, and states are counted down to −12 eV, or −17 for K 3p, Cd 4d and Cl 3p. A shell may have gaps between its marks, so its centre is a mean and needn't be a level. Weight in a distant band can pull a mark far out, and the centre too.", "The shares of the highest filled and the lowest empty state are means over any states that are degenerate with them. Those within 0.3 eV can differ, since a flatter band nearby can outweigh that state.", "The rest of the states lies in shells that aren't named, such as most elements' outer s, or in no orbital, as between the atoms. Most metals' empty p shells aren't projected on, so their neighbours' counts and shares take in part of that weight.", "These states are calculated without spin–orbit coupling, which would split Ir 5d.", "The remaining notes are on the crystal's structure and ground state.", "In our tests on compounds of Rh, Ir, Pd, Pt or Au with oxygen or a halogen, the gap in r²SCAN+rVV10 was typically 30 to 50% narrower than HSE06's, which may itself be too wide.", "With spin–orbit coupling a gap in r²SCAN+rVV10 is usually too narrow, so it needn't be nearer the real one than the gap without."], "values": {"filled_shells": {"K 3p": {"electrons_per_atom": 6.0, "centre_eV": -12.61, "lower_mark_eV": -12.6, "upper_mark_eV": -12.6}, "Cd 4d": {"electrons_per_atom": 10.0, "centre_eV": -7.67, "lower_mark_eV": -7.8, "upper_mark_eV": -7.0}, "Ir 5d": {"electrons_per_atom": 7.4, "centre_eV": -2.12, "lower_mark_eV": -5.0, "upper_mark_eV": -0.1}, "Cl 3p": {"electrons_per_atom": 5.5, "centre_eV": -3.02, "lower_mark_eV": -5.1, "upper_mark_eV": -1.3}}, "shares_within_0.3_eV_of_the_valence_band_top_percent": {"Ir 5d": 63, "Cl 3p": 34, "the rest": 2}, "shares_within_0.3_eV_of_the_conduction_band_bottom_percent": {"Ir 5d": 52, "Cl 3p": 38, "the rest": 10}, "shares_of_the_highest_filled_state_percent": {"Ir 5d": 61, "Cl 3p": 38, "the rest": 1}, "shares_of_the_lowest_empty_state_percent": {"Ir 5d": 52, "Cl 3p": 36, "the rest": 11}}, "structure": {"cell": {"a": 6.499, "c": 6.654}, "sites": [["K", "1a", 0, 0, 0], ["Cd", "1d", "1/3", "2/3", 0.5], ["Ir", "1f", "2/3", "1/3", 0.5], ["Cl", "6l", 0.3794, 0.0325, 0.7057]], "relaxed_in": "r²SCAN+rVV10", "starting_structure": "a calculated one from the Alexandria database"}, "ground_state": {"method": "r²SCAN+rVV10", "program": "our DFT code", "energy_above_hull_meV_per_atom": 29, "magnetic_order": "none"}, "notes_on_the_results": {"notes": ["The highest energy at which K 3p holds most of the states is −12.55 eV, and the next band begins 4.70 eV above that."]}, "run_times": {"this_property": ["Our DFT code, r²SCAN+rVV10 single point with density of states (9 atoms, 100 k-points, 900-point k-mesh for the density of states): 28 s on 16 vCPUs (Intel Xeon)."]}}